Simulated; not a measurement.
{"material": "amorphous SiO₂/largely crystalline HfO₂ with an oxide layer of 75% Sr and 25% Tc", "family": "dipole layers between amorphous silica and largely crystalline hafnia", "design": {"dopant": "Tc", "codopant": "Sr", "share": 75}, "added_cations_1e14_per_cm2": {"Sr": 5.44, "Tc": 1.81}, "method": "Learned potentials made this structure. NEP89 quenched the two films, and PET-MAD relaxed them, and then, with every mass set to 25 u, melted the middle of the stack at 5000 K, held it at 3200 K for 4.5 ps, cooled it to 1400 K in 9 ps and then to 100 K, and relaxed it. r²SCAN at 500 eV (PAW, Γ point, dipole correction) then relaxed it for up to 12 steps, towards 0.12 eV/Å. Atoms tagged 0 stayed where the potentials put them, and those tagged 2 moved as one body. The undoped stacks' and crystalline oxides' values were calculated beforehand in the DFT code, with the same PAW files. A threshold shift is the vacuum step of a blank, which is the same stack with a layer of HfO₂, less this stack's. In trials with Tc alone, no chain of bonds joined the silica to the hafnia in 8 of 11 cells. The shift of such a cell is that of two separate faces with the oxide between them, and not of a bonded gate stack.", "check_against_measurements": "This method missed its check: for six elements, differences between mean shifts were 0.32 V off, where 0.25 was allowed and predicting no change gives 0.44. That supports a large change's direction, and not its size. The other quantities are unchecked. Measured with Sr alone, in other stacks: the most negative of five caps of unknown dose (Kirsch et al., Applied Physics Letters, 2008), whose shifts were 0.25 to 0.6 V in size (Sivasubramani et al., VLSI Symposium 2007). No measured shift was compared for Tc.", "limits": "There is no silicon channel, gate metal or fixed charge, and the layer was put at the interface by hand. The potentials have no explicit long-range electrostatics. PET-MAD's energies favour large dipoles more than r²SCAN's do, so it probably exaggerates differences between layers. The slab's free faces can set its gap. The melt's height is fixed by an assumed volume for each oxide, which the added thickness mostly repeats.", "note": "This is one small glass. Its step scatters from glass to glass by 0.6 to 1.2 V, depending on the layer, so only the mean of many is a prediction. A state's shares are as the DFT code divides it among the atoms, and another division would give other shares.", "zero_of_the_shifts": "The blank only adds HfO₂ to HfO₂, which should shift nothing, yet its vacuum step lies 0.26 ± 0.05 V from that of the stack with no layer, for an unknown cause. So the zero of these shifts is unsure by about that much, and those from the blank were mostly more negative than the measured ones.", "threshold_shift_of_all_cells_V": {"mean": -0.883, "standard_error": 0.09, "cells": 110, "mean_from_the_stack_with_no_layer": -0.602}, "r2SCAN": {"vacuum_step_hafnia_less_silica_eV": -1.378, "slab_gap_eV": 0.545, "highest_filled_state_shares": {"Si": 0.06, "O": 0.93, "Hf": 0.0, "Sr": 0.01, "Tc": 0.0}, "lowest_empty_state_shares": {"Si": 0.01, "O": 0.5, "Hf": 0.01, "Sr": 0.01, "Tc": 0.48}, "threshold_shift_V": 0.218, "largest_force_left_eV_per_angstrom": 0.133, "dopants": {"Sr": {"effective_coordination_number": 5.83, "oxygen_bond_angstrom": 2.551, "share_of_its_oxygens_on_Si": 0.41, "share_of_its_oxygens_on_Hf": 0.65}, "Tc": {"effective_coordination_number": 4.24, "oxygen_bond_angstrom": 1.761, "share_of_its_oxygens_on_Si": 0.22, "share_of_its_oxygens_on_Hf": 0.44}}, "Si_O_Si_bridges": 42, "oxygens_on_one_Si": 12, "O_O_bonds": 0}, "structure_from_the_learned_potentials": {"cell_angstrom": [10.5, 10.5, 30.0], "elements": "Si Si O O Si O Si O Si Si O O O O O O Si O O Si O O Si O O O O O Si O O O O Si O O Si Si O O Si O Si Si O O Si Si O O O O O O Si O O O O O O O Si O O Si O Si Si O O Si O O O O O O Hf O Hf O O O Hf O O O O O O O Hf O O Hf O O O Hf O Hf Hf Hf Hf O Hf O Hf Hf O Hf O O O O O Hf O O Hf Hf O O Hf Hf O O O O O O O O O Hf Hf O O O Hf O Hf Hf O O Sr Tc O O Sr Sr O O O Sr O O Tc O O Sr Sr O O", "tags": "010100001110000111011110010011111110011000011100010101100011100111101110222111122111211111221222111121221221211221212112212121111211122211211112111111111111111111111", "positions_angstrom": [[4.026, 0.804, 6.068], [8.623, 4.712, 13.443], [7.85, 9.579, 5.222], [8.083, 5.794, 9.735], [6.425, 9.243, 5.98], [7.815, 1.216, 8.436], [9.622, 6.257, 5.897], [5.628, 2.714, 8.715], [2.909, 9.349, 11.932], [2.974, 2.455, 10.644], [1.328, 6.621, 9.036], [0.784, 2.546, 5.377], [5.471, 4.987, 5.428], [0.204, 5.222, 5.197], [9.85, 6.064, 7.516], [3.106, 8.767, 13.496], [6.918, 2.028, 9.488], [2.475, 8.013, 11.019], [6.724, 6.075, 7.489], [6.66, 6.314, 9.104], [10.271, 4.412, 9.592], [3.463, 3.832, 9.956], [8.804, 4.49, 10.316], [9.876, 7.841, 5.55], [8.093, 5.905, 5.388], [4.456, 9.594, 11.402], [2.8, 4.302, 5.316], [1.184, 4.244, 7.39], [7.535, 7.535, 13.312], [6.504, 0.892, 10.561], [1.832, 9.515, 8.999], [2.07, 1.717, 9.515], [8.355, 6.236, 13.955], [4.724, 4.019, 8.976], [5.601, 5.148, 9.684], [3.598, 0.368, 7.601], [8.024, 10.09, 8.345], [1.367, 8.138, 9.784], [6.086, 7.617, 9.716], [4.524, 2.376, 5.912], [1.084, 0.961, 5.68], [5.212, 10.276, 5.596], [9.383, 9.387, 5.792], [9.079, 8.957, 11.124], [9.116, 4.589, 11.916], [4.243, 1.624, 11.074], [1.238, 4.073, 5.778], [2.177, 0.593, 8.39], [4.113, 4.438, 7.569], [5.818, 0.57, 13.059], [6.049, 7.687, 5.581], [1.894, 0.023, 11.83], [2.629, 0.649, 5.2], [8.339, 9.565, 9.831], [5.289, 0.503, 11.573], [6.734, 9.429, 7.582], [9.28, 9.691, 7.397], [1.032, 0.646, 7.268], [7.88, 3.177, 10.114], [2.29, 2.908, 12.028], [10.446, 8.324, 10.537], [10.432, 10.447, 5.099], [4.257, 4.004, 6.012], [2.848, 0.53, 14.53], [6.016, 7.083, 13.308], [8.874, 10.106, 13.972], [9.314, 10.062, 12.336], [0.467, 5.274, 8.41], [3.239, 3.521, 13.312], [8.185, 7.815, 11.848], [8.193, 1.05, 14.229], [6.55, 6.152, 5.895], [5.291, 9.82, 24.089], [7.757, 8.4, 22.747], [2.741, 9.943, 24.202], [1.966, 3.143, 20.506], [0.714, 2.853, 16.685], [0.097, 1.238, 22.243], [0.911, 2.859, 18.681], [10.264, 9.971, 24.245], [9.593, 1.397, 23.893], [6.973, 2.885, 16.305], [0.04, 8.218, 22.223], [0.564, 7.008, 13.671], [9.36, 4.734, 23.76], [4.131, 3.018, 16.45], [5.579, 5.277, 17.186], [7.422, 6.447, 20.6], [2.208, 5.526, 15.294], [10.334, 4.822, 21.995], [2.852, 6.601, 24.13], [7.781, 4.549, 22.576], [5.613, 3.213, 17.653], [0.356, 3.06, 24.039], [8.226, 6.426, 24.22], [6.512, 10.005, 22.519], [7.906, 8.815, 14.265], [4.143, 6.641, 19.728], [5.146, 5.151, 22.079], [0.673, 6.396, 18.613], [5.32, 1.344, 22.284], [2.966, 8.463, 19.831], [3.996, 8.283, 23.641], [1.686, 3.056, 22.513], [5.844, 9.944, 17.585], [2.509, 8.31, 22.227], [1.397, 10.006, 22.596], [4.714, 3.994, 19.44], [4.048, 1.097, 23.893], [8.009, 1.148, 19.473], [9.78, 1.56, 18.662], [9.418, 8.076, 23.797], [0.166, 6.486, 24.101], [6.44, 7.805, 18.401], [2.586, 4.848, 22.286], [7.318, 4.363, 18.895], [5.573, 1.787, 24.901], [3.103, 4.901, 20.128], [1.936, 9.988, 20.536], [8.443, 3.006, 24.601], [6.722, 6.375, 22.703], [8.559, 4.479, 20.485], [7.832, 0.916, 23.172], [7.87, 9.894, 18.137], [4.115, 4.984, 23.795], [5.874, 5.915, 18.987], [4.382, 8.808, 16.044], [4.346, 9.639, 18.919], [2.007, 4.814, 18.449], [3.272, 3.061, 23.964], [6.121, 1.363, 18.688], [5.178, 8.488, 21.908], [5.725, 0.572, 16.029], [5.344, 6.813, 24.077], [2.526, 1.192, 22.372], [1.479, 6.51, 22.532], [2.507, 1.976, 16.152], [10.024, 4.576, 19.103], [5.804, 4.339, 24.581], [8.204, 2.6, 20.799], [6.353, 1.839, 14.519], [7.626, 10.068, 20.67], [7.913, 8.323, 19.62], [6.633, 2.854, 23.662], [4.712, 2.928, 13.754], [1.689, 8.192, 15.619], [8.979, 3.919, 16.712], [2.92, 9.341, 15.285], [2.512, 1.849, 18.253], [7.445, 3.758, 13.899], [3.796, 1.253, 20.169], [10.486, 9.678, 17.228], [3.526, 5.069, 13.023], [10.212, 10.121, 14.86], [1.622, 6.508, 20.45], [4.577, 6.746, 11.393], [2.266, 10.388, 16.674], [2.164, 3.067, 14.452], [0.627, 5.91, 14.925], [10.07, 4.461, 14.365], [10.383, 6.24, 16.542], [5.261, 5.282, 14.742], [0.67, 1.381, 13.207], [9.595, 7.667, 18.944], [1.796, 8.003, 18.306]]}, "structure_after_r2SCAN": {"cell_angstrom": [10.5, 10.5, 30.0], "elements": "Si Si O O Si O Si O Si Si O O O O O O Si O O Si O O Si O O O O O Si O O O O Si O O Si Si O O Si O Si Si O O Si Si O O O O O O Si O O O O O O O Si O O Si O Si Si O O Si O O O O O O Hf O Hf O O O Hf O O O O O O O Hf O O Hf O O O Hf O Hf Hf Hf Hf O Hf O Hf Hf O Hf O O O O O Hf O O Hf Hf O O Hf Hf O O O O O O O O O Hf Hf O O O Hf O Hf Hf O O Sr Tc O O Sr Sr O O O Sr O O Tc O O Sr Sr O O", "tags": "010100001110000111011110010011111110011000011100010101100011100111101110222111122111211111221222111121221221211221212112212121111211122211211112111111111111111111111", "positions_angstrom": [[4.026, 0.804, 6.068], [8.595, 4.813, 13.381], [7.85, 9.579, 5.222], [8.063, 5.813, 9.71], [6.425, 9.243, 5.98], [7.815, 1.216, 8.436], [9.622, 6.257, 5.897], [5.628, 2.714, 8.715], [2.834, 9.364, 11.892], [2.947, 2.48, 10.646], [1.312, 6.62, 9.038], [0.784, 2.546, 5.377], [5.471, 4.987, 5.428], [0.204, 5.222, 5.197], [9.85, 6.064, 7.516], [2.981, 8.784, 13.462], [6.91, 2.023, 9.48], [2.42, 8.013, 11.01], [6.724, 6.075, 7.489], [6.633, 6.33, 9.093], [10.254, 4.403, 9.578], [3.458, 3.85, 9.961], [8.779, 4.508, 10.273], [9.876, 7.841, 5.55], [8.093, 5.905, 5.388], [4.374, 9.602, 11.346], [2.8, 4.302, 5.316], [1.184, 4.244, 7.39], [7.478, 7.61, 13.271], [6.463, 0.891, 10.546], [1.822, 9.518, 8.995], [2.068, 1.733, 9.504], [8.345, 6.338, 13.914], [4.722, 4.02, 8.974], [5.6, 5.144, 9.689], [3.598, 0.368, 7.601], [8.024, 10.09, 8.345], [1.334, 8.144, 9.764], [6.038, 7.624, 9.704], [4.524, 2.376, 5.912], [1.084, 0.961, 5.68], [5.212, 10.276, 5.596], [9.383, 9.387, 5.792], [9.064, 8.99, 11.121], [9.075, 4.645, 11.869], [4.214, 1.661, 11.094], [1.238, 4.073, 5.778], [2.177, 0.593, 8.39], [4.113, 4.438, 7.569], [5.722, 0.521, 13.022], [6.049, 7.687, 5.581], [1.832, 0.047, 11.765], [2.629, 0.649, 5.2], [8.328, 9.605, 9.84], [5.229, 0.492, 11.525], [6.734, 9.429, 7.582], [9.28, 9.691, 7.397], [1.032, 0.646, 7.268], [7.872, 3.174, 10.116], [2.235, 2.928, 12.022], [10.419, 8.345, 10.529], [10.432, 10.447, 5.099], [4.257, 4.004, 6.012], [2.486, 0.498, 14.523], [5.976, 7.115, 13.246], [8.792, 10.179, 13.977], [9.285, 10.095, 12.348], [0.467, 5.274, 8.41], [3.126, 3.514, 13.359], [8.148, 7.862, 11.821], [8.091, 1.126, 14.191], [6.55, 6.152, 5.895], [4.608, 9.869, 23.982], [7.074, 8.45, 22.639], [2.058, 9.993, 24.095], [1.378, 3.194, 20.394], [0.242, 2.956, 16.574], [-0.597, 1.292, 22.124], [0.307, 2.956, 18.579], [9.581, 10.02, 24.138], [8.91, 1.446, 23.785], [6.434, 3.087, 16.159], [-0.662, 8.254, 22.101], [0.535, 6.96, 13.455], [8.677, 4.784, 23.652], [3.633, 2.515, 16.754], [4.888, 5.3, 17.051], [6.793, 6.511, 20.52], [1.946, 5.412, 15.24], [9.661, 4.888, 21.88], [2.169, 6.65, 24.023], [7.098, 4.598, 22.468], [5.154, 3.267, 17.63], [-0.327, 3.109, 23.932], [7.543, 6.476, 24.113], [5.829, 10.054, 22.412], [7.821, 8.887, 14.228], [3.57, 6.699, 19.603], [4.435, 5.205, 21.956], [0.157, 6.458, 18.524], [4.638, 1.394, 22.176], [2.435, 8.539, 19.783], [3.313, 8.332, 23.533], [1.003, 3.105, 22.406], [5.412, 9.945, 17.553], [1.826, 8.359, 22.119], [0.714, 10.056, 22.489], [4.142, 4.034, 19.352], [3.365, 1.146, 23.786], [7.469, 1.197, 19.464], [9.162, 1.702, 18.565], [8.735, 8.125, 23.69], [-0.517, 6.536, 23.994], [5.954, 7.88, 18.284], [1.903, 4.897, 22.178], [6.713, 4.495, 18.756], [4.89, 1.836, 24.794], [2.559, 4.963, 20.083], [1.295, 10.018, 20.431], [7.76, 3.056, 24.494], [6.039, 6.424, 22.595], [7.947, 4.594, 20.363], [7.148, 0.966, 23.064], [7.434, 9.925, 18.166], [3.432, 5.033, 23.687], [5.271, 6.025, 18.793], [4.083, 8.876, 16.052], [3.833, 9.705, 18.878], [1.468, 4.859, 18.386], [2.589, 3.11, 23.856], [5.662, 1.419, 18.607], [4.452, 8.565, 21.779], [5.69, 0.464, 15.942], [4.661, 6.862, 23.97], [1.843, 1.241, 22.264], [0.796, 6.56, 22.425], [1.946, 1.848, 16.151], [9.414, 4.684, 18.972], [5.121, 4.389, 24.474], [7.563, 2.726, 20.7], [6.186, 1.751, 14.515], [7.03, 10.106, 20.637], [7.402, 8.367, 19.595], [5.95, 2.903, 23.554], [4.564, 2.878, 13.839], [1.507, 7.968, 15.493], [8.558, 3.993, 16.436], [2.594, 9.292, 15.241], [1.603, 1.57, 18.215], [7.438, 3.878, 13.917], [3.16, 1.34, 20.009], [10.079, 9.9, 17.434], [3.482, 5.045, 13.057], [10.096, 10.219, 14.915], [1.06, 6.555, 20.365], [4.51, 6.738, 11.352], [1.864, 10.229, 16.612], [2.01, 3.06, 14.467], [0.47, 6.058, 14.864], [10.007, 4.554, 14.306], [10.072, 6.36, 16.42], [5.299, 5.248, 14.638], [0.532, 1.424, 13.034], [9.078, 7.705, 18.942], [1.273, 8.078, 18.246]]}, "run_times": ["melt and quench of 2 cells with the learned potential PET-MAD, 64 runs (165 atoms): 2,570 to 5,866 s each on 4 vCPUs (AMD EPYC, Intel Xeon).", "r²SCAN relaxation, 127 runs (165 atoms): 171 to 1,228 s each on 16 vCPUs (AMD EPYC, Intel Xeon).", "HSE06 single point, 4 runs (165 atoms): 699 to 2,235 s each on 16 vCPUs (AMD EPYC, Intel Xeon)."]}